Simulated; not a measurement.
{"formula": "Na2Dy2B2TeO10", "space_group": "P2_1/c", "property": "phonon spectrum", "method": {"name": "harmonic phonons by finite displacements in r²SCAN", "program": "Our DFT code for the forces and phonopy 4.13 for the interpolation, with our own scripts for the force constants and sums", "known_error": "In our tests of r²SCAN on insulators without moments, the highest optical frequency at Γ, without any longitudinal shift, was typically 1.3% from the measured one (91 crystals) and the entropy at 298 K 1.2% (62), with nine in ten within about 6 and 4%, but one soft polar mode was 30% too low."}, "notes": ["The force constants are from frozen waves at 8 distinct wavevectors, on a superlattice that is at least 12 Å across.", "The LO–TO splitting is from Born charges and ε∞ found by perturbation theory in our DFT code with r²SCAN.", "The optical frequencies at Γ are without the shift of the longitudinal modes.", "The sums over the modes are given whether or not the crystal survives to each temperature, and leave out anharmonicity and thermal expansion.", "The sums also lack the part of the 4f electrons that are held in the core.", "An instability between the calculated wavevectors could be missed, as could a weak one to a uniform strain.", "The Debye temperature is that of a Debye spectrum with the same mean frequency, and can lie far from the usual one, which rests on the sound waves.", "The dispersion's lines are in the reciprocal axes of the conventional cell, and run from Γ up to the wave that doubles the primitive cell. A point with * is interpolated, which is least sure for the lowest branches, and can make a real mode imaginary. At ζ = 0 the longitudinal modes have their shift for that direction. Only the lowest and the highest modes are listed, and … stands for the rest.", "Wavevectors q are in the reciprocal axes of the conventional cell.", "Our tests of these vibrations against measurement had no crystal with a partly filled 4f shell in the core.", "The values leave out spin–orbit coupling.", "The remaining notes are on the crystal's structure and ground state.", "Dy is calculated as trivalent, with its 4f electrons held in the core, so their moment and levels are left out. Its PAW file is pslibrary's, regenerated with an added f projector that was set by agreement with VASP.", "The gap in r²SCAN is usually too narrow, but the 4f levels that are left out, above all Pr's and Tb's, can really lie inside a wide gap, and make the real one narrower still.", "The ground state's values with spin–orbit coupling are our DFT code's without it, plus the changes that VASP finds in r²SCAN, since our DFT code can't add it with our PAW files that hold 4f electrons in the core."], "values": {"has_imaginary_modes": false, "highest_frequency_cm-1": 1469, "optical_frequencies_at_gamma_cm-1": [69, 74, 85, 99, 102, 105, 109, 111, 133, 133, 136, 136, 140, 141, 149, 151, 158, 159, 159, 162, 166, 167, 172, 179, 182, 182, 187, 193, 194, 215, 215, 240, 241, 247, 261, 265, 266, 273, 277, 281, 289, 290, 296, 300, 309, 311, 312, 320, 322, 347, 361, 369, 374, 379, 381, 386, 397, 399, 401, 401, 404, 411, 412, 476, 479, 480, 513, 590, 609, 611, 612, 613, 636, 639, 644, 645, 649, 650, 667, 692, 706, 713, 717, 721, 746, 747, 761, 940, 942, 955, 956, 1179, 1183, 1196, 1216, 1353, 1354, 1363, 1378], "highest_longitudinal_frequency_at_gamma_cm-1": 1465, "frequencies_at_zone_boundary_cm-1": {"q = (1/2, 0, 0)": [43, 51, 81, 84, 96, 98, 98, 101, 110, 113, 117, 118, 121, 135, 138, 144, 145, 149, 157, 157, 158, 158, 172, 176, 178, 181, 182, 183, 187, 188, 190, 206, 217, 220, 233, 242, 247, 262, 263, 267, 271, 273, 273, 284, 302, 302, 308, 309, 313, 314, 316, 318, 352, 361, 367, 377, 380, 381, 381, 400, 402, 406, 415, 418, 420, 446, 469, 474, 478, 509, 592, 606, 611, 618, 620, 634, 640, 645, 648, 650, 653, 671, 693, 703, 719, 725, 725, 732, 749, 768, 947, 948, 950, 954, 1169, 1177, 1196, 1198, 1354, 1369, 1404, 1469], "q = (0, 1/2, 0)": [46, 46, 47, 47, 88, 88, 96, 96, 107, 107, 127, 127, 130, 130, 134, 134, 143, 143, 149, 149, 155, 155, 164, 164, 171, 171, 184, 184, 193, 193, 195, 195, 214, 214, 247, 247, 254, 254, 268, 268, 277, 277, 285, 285, 293, 293, 309, 309, 318, 318, 321, 321, 353, 353, 373, 373, 380, 380, 395, 395, 403, 403, 412, 412, 416, 416, 476, 476, 518, 518, 603, 603, 613, 613, 614, 614, 644, 644, 649, 649, 662, 662, 707, 707, 717, 717, 747, 747, 756, 756, 943, 943, 956, 956, 1181, 1181, 1207, 1207, 1353, 1353, 1381, 1381], "q = (1/2, 1/2, 0)": [61, 61, 76, 76, 95, 95, 101, 101, 108, 108, 122, 122, 130, 130, 140, 140, 146, 146, 157, 157, 161, 161, 169, 169, 174, 174, 186, 186, 188, 188, 202, 202, 218, 218, 234, 234, 256, 256, 265, 265, 272, 272, 283, 283, 303, 303, 310, 310, 312, 312, 317, 317, 354, 354, 372, 372, 379, 379, 396, 396, 400, 400, 413, 413, 434, 434, 468, 468, 502, 502, 604, 604, 612, 612, 620, 620, 644, 644, 650, 650, 663, 663, 699, 699, 725, 725, 728, 728, 758, 758, 948, 948, 952, 952, 1173, 1173, 1197, 1197, 1358, 1358, 1434, 1434], "q = (0, 0, 1/2)": [62, 62, 69, 69, 97, 97, 109, 109, 116, 116, 118, 118, 129, 129, 136, 136, 141, 141, 147, 147, 155, 155, 164, 164, 170, 170, 180, 180, 185, 185, 202, 202, 212, 212, 244, 244, 249, 249, 256, 256, 270, 270, 272, 272, 298, 298, 310, 310, 318, 318, 337, 337, 352, 352, 359, 359, 384, 384, 387, 387, 404, 404, 410, 410, 443, 443, 477, 477, 493, 493, 609, 609, 612, 612, 639, 639, 649, 649, 654, 654, 684, 684, 699, 699, 713, 713, 729, 729, 747, 747, 946, 946, 954, 954, 1197, 1197, 1236, 1236, 1352, 1352, 1370, 1370], "q = (0, 1/2, 1/2)": [68, 68, 78, 78, 94, 94, 105, 105, 113, 113, 120, 120, 133, 133, 136, 136, 142, 142, 143, 143, 153, 153, 161, 161, 173, 173, 184, 184, 184, 184, 195, 195, 212, 212, 245, 245, 252, 252, 255, 255, 270, 270, 271, 271, 301, 301, 302, 302, 320, 320, 344, 344, 352, 352, 361, 361, 386, 386, 388, 388, 401, 401, 417, 417, 429, 429, 488, 488, 488, 488, 609, 609, 612, 612, 640, 640, 650, 650, 664, 664, 667, 667, 702, 702, 719, 719, 727, 727, 748, 748, 946, 946, 954, 954, 1207, 1207, 1219, 1219, 1351, 1351, 1373, 1373], "q = (1/2, 0, 1/2)": [74, 74, 90, 90, 98, 98, 111, 111, 120, 120, 127, 127, 131, 131, 133, 133, 145, 145, 154, 154, 160, 160, 166, 166, 170, 170, 183, 183, 190, 190, 195, 195, 219, 219, 240, 240, 254, 254, 258, 258, 272, 272, 275, 275, 290, 290, 299, 299, 321, 321, 328, 328, 352, 352, 373, 373, 379, 379, 385, 385, 402, 402, 414, 414, 443, 443, 470, 470, 490, 490, 608, 608, 612, 612, 642, 642, 649, 649, 655, 655, 685, 685, 697, 697, 708, 708, 726, 726, 752, 752, 943, 943, 955, 955, 1190, 1190, 1194, 1194, 1360, 1360, 1421, 1421], "q = (1/2, 1/2, 1/2)": [85, 85, 87, 87, 101, 101, 107, 107, 116, 116, 123, 123, 132, 132, 135, 135, 142, 142, 156, 156, 157, 157, 171, 171, 179, 179, 182, 182, 188, 188, 198, 198, 212, 212, 243, 243, 249, 249, 259, 259, 274, 274, 275, 275, 290, 290, 298, 298, 320, 320, 328, 328, 353, 353, 372, 372, 383, 383, 385, 385, 410, 410, 412, 412, 432, 432, 481, 481, 485, 485, 608, 608, 612, 612, 642, 642, 650, 650, 666, 666, 669, 669, 700, 700, 707, 707, 729, 729, 751, 751, 943, 943, 955, 955, 1191, 1191, 1194, 1194, 1360, 1360, 1419, 1419]}, "dispersion_cm-1": {"(ζ, 0, 0)": {"ζ = 0": [0, 0, 0, 69, 74, 85, 99, 102, 105, 109, 112, 133, 133, 136, 136, 140, 141, "…", 1216, 1353, 1354, 1363, 1463], "ζ = 1/4*": [28, 37, 68, 76, 82, 89, 97, 102, 108, 114, 114, 122, 123, 138, 140, "…", 1207, 1350, 1362, 1387, 1466], "ζ = 1/2": [43, 51, 81, 84, 96, 98, 98, 101, 110, 113, 117, 118, 121, 135, 138, "…", 1198, 1354, 1369, 1404, 1469]}, "(0, ζ, 0)": {"ζ = 0": [0, 0, 0, 69, 75, 85, 99, 102, 105, 109, 111, 133, 133, 136, 136, 140, 141, "…", 1216, 1353, 1354, 1378, 1383], "ζ = 1/4*": [24, 25, 48, 64, 65, 88, 93, 104, 105, 113, 118, 129, 130, 137, 137, "…", 1213, 1353, 1354, 1379, 1382], "ζ = 1/2": [46, 46, 47, 47, 88, 88, 96, 96, 107, 107, 127, 127, 130, 130, 134, 134, 143, 143, 149, 149, 155, 155, 164, 164, 171, 171, 184, 184, 193, 193, "…", 956, 956, 1181, 1181, 1207, 1207, 1353, 1353, 1381, 1381]}, "(0, 0, ζ)": {"ζ = 0": [0, 0, 0, 69, 74, 92, 99, 102, 105, 109, 114, 133, 133, 136, 136, 140, 141, "…", 1253, 1353, 1354, 1363, 1379], "ζ = 1/4*": [33, 38, 73, 74, 83, 85, 99, 104, 108, 113, 115, 124, 126, 135, 139, "…", 1249, 1352, 1353, 1365, 1376], "ζ = 1/2": [62, 62, 69, 69, 97, 97, 109, 109, 116, 116, 117, 117, 129, 129, 136, 136, 141, 141, 147, 147, 155, 155, 165, 165, 170, 170, 180, 180, 185, 185, "…", 954, 954, 1197, 1197, 1236, 1236, 1352, 1352, 1370, 1370]}}, "density_of_states": {"bin_width_cm-1": 100, "percent_of_modes": [6, 25, 14, 14, 9, 1, 13, 7, 0, 4, 0, 2, 2, 3, 1]}, "mean_frequency_cm-1": 440, "mean_frequency_by_element_cm-1": {"Na": 167, "Dy": 146, "B": 899, "Te": 262, "O": 480}, "debye_temperature_of_the_mean_frequency_K": 845, "widest_gap_cm-1": 212, "branch_groups": [{"branches": 70, "range_cm-1": [0, 521], "kinetic_energy_percent": {"O": 55, "Dy": 17, "Na": 17}}, {"branches": 20, "range_cm-1": [590, 777], "kinetic_energy_percent": {"O": 78, "B": 19}}, {"branches": 4, "range_cm-1": [940, 957], "kinetic_energy_percent": {"O": 95}}, {"branches": 4, "range_cm-1": [1169, 1253], "kinetic_energy_percent": {"B": 68, "O": 32}}, {"branches": 4, "range_cm-1": [1349, 1469], "kinetic_energy_percent": {"B": 72, "O": 27}}], "zero_point_energy_meV_per_atom": 81.9, "vibrational_free_energy_meV_per_atom": {"50 K": 82, "100 K": 80, "200 K": 71, "298 K": 56, "600 K": -26, "1000 K": -187}, "vibrational_entropy_J_per_K_mol_atoms": {"50 K": 1.2, "100 K": 4.7, "200 K": 12.2, "298 K": 18.5, "600 K": 32.5, "1000 K": 44.2}, "isochoric_heat_capacity_J_per_K_mol_atoms": {"50 K": 2.9, "100 K": 7.7, "200 K": 14.0, "298 K": 17.5, "600 K": 22.1, "1000 K": 23.7}, "isochoric_specific_heat_at_298_K_J_per_g_K": 0.437, "mean_on_site_force_constant_N_per_m": {"Na": 43, "Dy": 262, "B": 622, "Te": 765, "O": 288}, "rms_displacement_along_one_axis_at_298_K_Å": {"Na": 0.129, "Dy": 0.066, "B": 0.076, "Te": 0.061, "O": 0.088}, "rms_displacement_along_one_axis_at_0_K_Å": {"Na": 0.07, "Dy": 0.03, "B": 0.052, "Te": 0.029, "O": 0.056}, "rms_displacement_by_axis_at_298_K_Å": {"Na": {"a": 0.122, "b": 0.119, "c": 0.146}, "Dy": {"a": 0.068, "b": 0.064, "c": 0.063}, "B": {"a": 0.07, "b": 0.079, "c": 0.08}, "Te": {"a": 0.067, "b": 0.057, "c": 0.056}, "O": {"a": 0.086, "b": 0.091, "c": 0.085}}}, "structure": {"cell": {"a": 6.29, "b": 9.949, "c": 6.735, "beta": 103.93}, "sites": [["Na", "4e", 0.412, 0.11, 0.832], ["Dy", "4e", 0.1261, 0.6672, 0.0224], ["B", "4e", 0.337, 0.0997, 0.3708], ["Te", "2a", 0, 0, 0], ["O", "4e", 0.0089, 0.1493, 0.8235], ["O", "4e", 0.1589, 0.6162, 0.3636], ["O", "4e", 0.2005, 0.0605, 0.4903], ["O", "4e", 0.2914, 0.0591, 0.1631], ["O", "4e", 0.4825, 0.6745, 0.0587]], "relaxed_in": "r²SCAN", "starting_structure": "a calculated one from the Materials Project"}, "ground_state": {"method": "r²SCAN", "program": "our DFT code", "energy_above_hull_meV_per_atom": 0, "magnetic_order_without_4f_moments": "none"}, "notes_on_the_results": {"notes": ["The zone's boundary is listed only where a wave doubles the cell. The softest mode there has 53% of its kinetic energy on Dy, 21% on O and 20% on Te, and moves the atoms mostly along c."]}, "run_times": {"this_property": ["Our DFT code, r²SCAN single point (34 atoms, 32 k-points): 50 s on 4 vCPUs (Intel Xeon).", "Our DFT code, r²SCAN single point, 239 runs: from 9 s (34 atoms, 32 k-points) to 80 s (68 atoms, 16 k-points) on 16 vCPUs, summing to 2.3 h.", "Our DFT code, r²SCAN DFPT permittivity and Born charges with their ground state (34 atoms, 24 k-points, 32-point k-mesh for the field's response in a reduced basis): 7.5 min on 16 vCPUs (Intel Xeon).", "phonopy, phonon spectrum and thermal properties from given force constants (34 atoms): 10 s on 4 vCPUs (AMD EPYC).", "phonopy, phonon density of states from given force constants (34 atoms): 4 s on 4 vCPUs (AMD EPYC).", "phonopy, phonon dispersion from given force constants (34 atoms): 2 s on 4 vCPUs (AMD EPYC).", "Together these used 39 vCPU-hours."]}}